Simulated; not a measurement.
{"formula": "Nb2RhGa3", "space_group": "P6_3/mmc", "property": "electric field gradients and quadrupole couplings", "method": {"name": "r²SCAN", "program": "dft", "known_error": "In our tests on 74 crystals, 83 quadrupole couplings of various elements lay typically 10% from the measured ones, and within 25% four times in five, though small ones can be far off."}, "notes": ["The gradients are for atoms at rest. Vzz is the tensor's principal value of largest size. A coupling is the size of eQVzz/h, for the isotope's tabulated quadrupole moment Q (Stone, IAEA, INDC(NDS)-0833, 2021)."], "caution": "Some of these results are doubtful; see the notes after them.", "structure": {"cell": {"a": 5.159, "c": 7.931}, "sites": [["Nb", "4f", "1/3", "2/3", 0.0722], ["Rh", "2a", 0, 0, 0], ["Ga", "6h", 0.8286, 0.6572, 0.25]], "relaxed_in": "r²SCAN", "starting_structure": "a calculated one from the Alexandria database"}, "values": {"sites": {"Nb": {"Vzz_1e21_V_per_m2": -1.14, "asymmetry": 0.0, "isotope": "93Nb", "quadrupole_coupling_size_MHz": 8.83, "highest_NQR_line_MHz": 1.47}, "Rh": {"Vzz_1e21_V_per_m2": 2.06, "asymmetry": 0.0}, "Ga": {"Vzz_1e21_V_per_m2": -6.02, "asymmetry": 0.53, "Vzz_axis": "along c", "isotope": "69Ga", "quadrupole_coupling_size_MHz": 24.9, "highest_NQR_line_MHz": 13.0}}}, "ground_state": {"method": "r²SCAN", "program": "dft", "energy_above_hull_meV_per_atom": 0, "magnetic_order": "none"}, "notes_on_the_results": {"notes": ["By Löwdin's projections, Ga's p orbital along the axis of Vzz holds 0.90 electrons, and the two across it 0.73 each on average. These counts move charge from anions to cations, so they compare only between sites with like neighbours, and to about 0.03 electron. In our tests an imbalance of under 0.2 electron followed the gradient poorly.", "At Nb and Rh, a coarser mesh of k-points may change the gradient by up to a quarter, or by 0.04 × 10²¹ V/m² where it is small."]}, "run_times": {"this_property": ["r²SCAN single point with electric field gradients (12 atoms, 1,176 k-points): 9 s on 16 vCPUs (AMD EPYC).", "r²SCAN single point with electric field gradients (12 atoms, 700 k-points): 19 s on 4 vCPUs (AMD EPYC).", "r²SCAN single point (12 atoms, 700 k-points): 29 s on 4 vCPUs (AMD EPYC).", "Together these used 5.6 vCPU-minutes."]}}